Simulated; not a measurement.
{"formula": "InCr3S5", "space_group": "C2/m", "property": "magnetic ordering temperature, exchange couplings and magnons", "method": {"name": "r²SCAN fit to collinear orders' energies, with a classical Monte Carlo", "program": "The DFT code and UppASD 6.0.2", "known_error": "On insulators in our tests, it came within a quarter of the measured ordering temperature for 8 of 17, and was mostly too high."}, "notes": ["These values belong to the calculated collinear order, which may well not be the real one, and another order would have others.", "The couplings are from the energies of collinear orders, with the relaxed crystal held. 22 runs were made, in cells of up to 36 atoms. The k-meshes have 18 to 40 points. The order's distortion, which is averaged out of the structure, is left out of these runs too. It lowers the calculated order, so the model can understate that order's stability and its ordering temperature.", "The model leaves out anisotropy, which can hold a collinear order against a small gain.", "The Curie–Weiss temperature is much rougher than an ordering temperature, and can have the wrong sign where couplings compete.", "A coupling's neighbours are the number of such pairs that an atom of its first site has, on average.", "With the same couplings, quantum spins S would have mean-field and Curie–Weiss temperatures (S + 1)/S times as large as these classical ones.", "For Cr, Mn, Fe and Ni, r²SCAN's couplings are about 1.2 to 2.2 times too strong (judging by Alaei et al., arXiv:2504.15764). Classical spins order too low, which partly hides that in the temperature.", "An element's sites are numbered as they come in the structure.", "The remaining notes are on the crystal's structure and ground state.", "r²SCAN can choose the wrong magnetic order, or give one to a crystal that really has none."], "caution": "Some of these results are doubtful; see the notes after them.", "structure": {"cell": {"a": 19.38, "b": 3.485, "c": 12.017, "beta": 121.88}, "sites": [["In", "4i", 0.2283, 0, 0.3116], ["Cr", "2a", 0, 0, 0], ["Cr", "2c", 0, 0, 0.5], ["Cr", "4i", 0.3362, 0, 0.1127], ["Cr", "4i", 0.4869, 0, 0.728], ["S", "4i", 0.0768, 0, 0.8939], ["S", "4i", 0.0899, 0, 0.4158], ["S", "4i", 0.2456, 0, 0.8821], ["S", "4i", 0.4195, 0, 0.8466], ["S", "4i", 0.4219, 0, 0.3503]], "relaxed_in": "r²SCAN", "starting_structure": "a guess, made by putting other elements into another crystal's structure, and relaxing or resizing it with learned potentials"}, "values": {"neel_temperature_K": null, "mean_field_temperature_K": null, "curie_weiss_temperature_K": 28, "model_keeps_the_order": false, "magnon_bandwidth_meV": null, "mean_spins_with_what_they_induce_μB": {"Cr1": 3.0, "Cr2": 3.0, "Cr3": 3.0, "Cr4": 3.0}, "chief_couplings": [{"pair": "Cr3–Cr4", "distance_Å": 2.91, "neighbours": 1, "spins": "opposed", "J_meV": -28.9}, {"pair": "Cr2–Cr4", "distance_Å": 3.37, "neighbours": 4, "spins": "half opposed", "J_meV": -4.8}, {"pair": "Cr3–Cr3", "distance_Å": 3.46, "neighbours": 2, "spins": "parallel", "J_meV": 8.3}, {"pair": "Cr3–Cr3", "distance_Å": 3.48, "neighbours": 2, "spins": "parallel", "J_meV": 8.1}, {"pair": "Cr4–Cr4", "distance_Å": 3.48, "neighbours": 2, "spins": "parallel", "J_meV": 14.4}, {"pair": "Cr1–Cr4", "distance_Å": 3.59, "neighbours": 4, "spins": "parallel", "J_meV": 7.5}, {"pair": "Cr1–Cr3", "distance_Å": 5.91, "neighbours": 2, "spins": "opposed", "J_meV": 3.6}]}, "ground_state": {"method": "r²SCAN", "program": "dft", "energy_above_hull_meV_per_atom": 2, "magnetic_order": "antiferromagnetic"}, "notes_on_the_results": {"notes": ["They are fitted to E = −Σ J e·e over pairs of unit vectors, so a positive J favours parallel spins. There are 16 couplings, out to 6.3 Å, which take in those of longer bonds. Of the couplings, 9 are too small to tell from none, and taken as none. The fit has no separate term for 3 bonds within that reach. The fit misses the energies by 1.4 meV per spin, where those energies span 43 meV per spin. With only 8 of the couplings it misses by 1.8, so the others may be standing in for something else, and the results are rough.", "All of one atom's couplings add up to: Cr1 +22.6, Cr2 0.00, Cr3 +58.1, Cr4 +72.6 meV. In such a sum each counts as positive where it favours this order. In the model, parallel spins lie 20 meV per spin above this order, with the structure held.", "Cooled in UppASD, the model ends in another collinear order, 3.2 meV per spin below this order. That gain is 11.8% of the cooled state's energy. In that state the Cr2–Cr4 pairs at 3.37 Å that are parallel in this order have a mean cosine of −1.00.", "In a classical Monte Carlo (UppASD) the cooled state orders at 110 K, against 245 K in mean field. Since that state isn't the collinear order that was calculated, neither of its temperatures is given as a value.", "The remaining notes are on the crystal's structure and ground state.", "In its magnetic order, a distortion shifts atoms by up to 0.04 Å, which is averaged out in the structure that is given.", "Without a U, the gap in r²SCAN of a compound with moments on an open d shell can be several times too narrow."]}, "run_times": {"this_property": ["r²SCAN single point, 11 runs (36 atoms, spin-polarised): from 14 s (20 k-points) to 40 s (18 k-points) on 16 vCPUs (AMD EPYC), summing to 4.7 min.", "r²SCAN single point, 11 runs (18 atoms, 40 k-points, spin-polarised): 33 to 53 s each on 4 vCPUs (AMD EPYC), summing to 7.9 min.", "UppASD, classical Heisenberg Monte Carlo temperature scan with the model's ground state (12 spins and 36 couplings per cell, supercells of some thousands of spins): 57 s on 16 vCPUs (AMD EPYC).", "Together these used 2.0 vCPU-hours."]}}